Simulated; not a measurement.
{"formula": "CaAu2F12", "space_group": "C2", "property": "one free layer's structure and bands, and the energy to peel it off the crystal", "method": {"name": "r²SCAN+rVV10, with HSE06 for the gap that is marked so", "program": "dft", "known_error": "In our tests its exfoliation energies lay within the wide scatter of measurements for three crystals and 35% under the one measurement for a fourth, the gaps of 11 monolayers were on average a fifth narrower than tunnelling spectra give on a substrate (which itself narrows them), and the ionisation energies of three dichalcogenides were within 0.15 eV of the usual values on a substrate, so that with the narrow gaps their affinities came out 0.4 to 0.6 eV too large, while wide-gap BN's ionisation energy was 1.5 eV too small. Those tests were all without HSE06."}, "notes": ["The layer's other figures leave out spin–orbit coupling.", "The shortest contact between the crystal's layers is F–F.", "The layer was relaxed with about 14 Å of vacuum between its images, keeping its symmetry, and wasn't tested for distortions or unstable vibrations. Its cell is converged to about 0.3% by its stress, with any steps made between relaxations in fixed cells.", "The space group and the ground state are the bulk crystal's, as are the sizes of the errors in the later notes, though their warnings about the method hold for the layer too.", "The remaining notes are on the crystal's structure and ground state.", "In our tests on compounds of Rh, Ir, Pd, Pt or Au with oxygen or a halogen, the gap in r²SCAN+rVV10 was typically 30 to 50% narrower than HSE06's, which may itself be too wide."], "caution": "Some of these results are doubtful; see the notes after them.", "structure": {"free_layer": {"layer_group_in_its_standard_setting": "p312", "cell": {"a": 5.078, "b": 5.078, "gamma": 120.0}, "columns": ["element", "x", "y", "height_Å"], "atoms": [["Ca", 0.6667, 0.3333, 0.0], ["Au", 0.0, 0.0, -2.494], ["Au", 0.0, 0.0, 2.494], ["F", 0.311, 0.2953, -3.561], ["F", 0.7047, 0.0157, -3.561], ["F", 0.9843, 0.689, -3.561], ["F", 0.0192, 0.3168, -1.322], ["F", 0.2976, 0.9808, -1.322], ["F", 0.6832, 0.7024, -1.322], ["F", 0.0192, 0.7024, 1.322], ["F", 0.2976, 0.3168, 1.322], ["F", 0.6832, 0.9808, 1.322], ["F", 0.311, 0.0157, 3.561], ["F", 0.7047, 0.689, 3.561], ["F", 0.9843, 0.2953, 3.561]], "relaxed_in": "r²SCAN+rVV10"}, "bulk_crystal": {"cell": {"a": 5.104, "b": 8.717, "c": 9.591, "beta": 100.35}, "sites": [["Ca", "2a", 0, 0, 0], ["Au", "4c", 0.0849, 0.6629, 0.2642], ["F", "4c", 0.0921, 0.5033, 0.8614], ["F", "4c", 0.1221, 0.8126, 0.8616], ["F", "4c", 0.146, 0.1734, 0.8567], ["F", "4c", 0.1865, 0.6542, 0.6277], ["F", "4c", 0.2171, 0.0135, 0.6218], ["F", "4c", 0.2414, 0.32, 0.6213]], "relaxed_in": "r²SCAN+rVV10", "starting_structure": "a guess, made by putting other elements into another crystal's structure, and relaxing or resizing it with learned potentials"}}, "values": {"exfoliation_energy_meV_per_Å2": 13.0, "exfoliation_energy_meV_per_atom": 19, "layer_band_gap_eV": 2.74, "layer_gap_is_direct": true, "layer_valence_top_at": "M", "layer_conduction_bottom_at": "M", "layer_band_gap_hse06_eV": 4.43, "layer_band_gap_with_spin_orbit_eV": 2.65, "layer_ionisation_energy_eV": 10.64, "layer_electron_affinity_eV": 7.9, "layer_magnetic_order": "none", "layer_thickness_between_outermost_nuclei_Å": 7.12, "layer_strain_when_freed_percent": {"least": -0.5, "greatest": 0.9}, "layer_spacing_in_the_crystal_Å": 9.43, "shortest_contact_between_layers_Å": 2.81}, "ground_state": {"method": "r²SCAN+rVV10", "program": "dft", "energy_above_hull_meV_per_atom": 0, "magnetic_order": "none"}, "notes_on_the_results": {"notes": ["Where the edges lie is less sure than the gap, since other valleys may come close.", "In HSE06, by the DFT code, at the same positions and without spin–orbit coupling, the layer's gap is 4.43 eV, direct or nearly so. The crystal's gap in HSE06 is 4.14 eV.", "In the DFT code's r²SCAN+rVV10, the layer's gap is 2.65 eV with spin–orbit coupling and 2.74 eV without.", "The remaining notes are on the crystal's structure and ground state.", "The crystal's relaxation began in space group P1 with 15 atoms in the primitive cell, and ended within 0.03 Å of the higher symmetry of space group C2.", "An estimate puts this formula's other structure higher. It rests on a stored DFT result in the DFT code's r²SCAN, shifted by a fit to the scale of the DFT code's r²SCAN+rVV10. Only the shift depends on a structure that a learned potential relaxed."]}, "run_times": {"this_property": ["r²SCAN+rVV10 single point, 8 runs (15 atoms, 75 k-points): 9 to 19 s each on 16 vCPUs (AMD EPYC), summing to 92 s.", "r²SCAN+rVV10 single point, 3 runs (15 atoms, cell with vacuum): from 15 s (16 k-points) to 25 s (25 k-points) on 4 vCPUs (AMD EPYC), summing to 56 s.", "r²SCAN+rVV10 relaxation in a fixed cell, 4 runs (15 atoms, 25 k-points, cell with vacuum, 5 steps): 9 to 23 s each on 16 vCPUs (AMD EPYC), summing to 57 s.", "r²SCAN+rVV10 single point with band energies, 2 runs (15 atoms, 25 k-points, bands at 21 k-points, cell with vacuum): 13 to 14 s each on 16 vCPUs (AMD EPYC).", "r²SCAN+rVV10 single point with band energies, 2 runs (15 atoms, 25 k-points, bands at 13 k-points, cell with vacuum): 26 to 30 s each on 4 vCPUs (AMD EPYC).", "HSE06 single point with band energies, 2 runs (15 atoms): 38 s (60 k-points, bands at 4 k-points) and 81 s (48 k-points, bands at 1 k-point) on 16 vCPUs (AMD EPYC).", "r²SCAN+rVV10+SOC single point with band energies (15 atoms, 16 k-points, bands at 10 k-points, cell with vacuum): 34 s on 16 vCPUs (AMD EPYC).", "Together these used 95 vCPU-minutes."]}}